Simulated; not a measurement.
{"material": "amorphous Si₆₆B₂₅Li₉ oxide", "nominal_atomic_percent": {"B": 9.12, "Li": 3.28, "O": 63.5, "Si": 24.09}, "how_its_cells_were_made": "The learned potential PET-MAD-S 1.6 cooled 6 melts of about 100 atoms (starting temperature 4400 to 4500 K) at 120 K/ps, with its pressure corrected to DFT's, to 45% of their starting temperature, and then to 300 K in a few ps. VASP, in r²SCAN+rVV10 without spin, then relaxed each glass's atoms and volume at 0 K. Springs kept the hot anions from pairing. So fast a quench leaves more disorder than a real glass has, and the composition may really crystallise or unmix.", "cell": "Number 3 of 6. One cell's values scatter about the glass's.", "atoms_in_the_cell": {"B": 9, "Li": 3, "O": 63, "Si": 24}, "structure": {"method": "A learned potential's quench, last relaxed in r²SCAN+rVV10 by our DFT code.", "cubic_cell_side_angstrom": 11.245, "positions_angstrom": {"B": [[7.47, 8.24, 6.33], [4.23, 6.67, 1.16], [3.33, 8.15, 10.7], [6.2, 1.48, 4.3], [6.7, 6.65, 1.63], [10.7, 2.4, 8.34], [11.18, 4.15, 6.64], [1.9, 3.69, 0.38], [9.62, 8.15, 7.73]], "Li": [[2.6, 0.11, 5.14], [4.83, 9.75, 6.54], [1.47, 3.2, 4.71]], "O": [[5.59, 11.18, 7.93], [5.68, 2.64, 4.82], [3.69, 1.29, 9.14], [10.9, 10.32, 10.15], [1.38, 9.84, 0.89], [10.15, 3.14, 9.34], [8.13, 0.17, 7.08], [2.84, 3.08, 10.82], [10.01, 9.84, 1.23], [9.99, 0.88, 5.43], [7.5, 7.65, 2.09], [10.5, 1.02, 8.38], [3.46, 10.43, 2.49], [3.82, 5.98, 2.26], [6.61, 3.95, 10.83], [0.16, 2.92, 7.32], [3.33, 7.0, 0.18], [7.66, 5.12, 5.96], [5.49, 0.74, 3.41], [6.9, 7.57, 5.27], [1.34, 10.56, 8.19], [7.61, 10.24, 9.39], [0.87, 10.31, 5.68], [1.78, 8.2, 7.11], [3.0, 5.98, 7.88], [0.7, 4.53, 5.67], [11.09, 7.89, 11.1], [9.55, 7.51, 8.93], [8.3, 9.98, 3.1], [6.72, 9.21, 6.97], [7.67, 4.42, 8.45], [1.29, 1.33, 4.57], [1.2, 1.22, 10.0], [9.54, 3.19, 0.59], [10.88, 10.68, 3.51], [4.93, 3.72, 1.65], [8.48, 2.71, 6.6], [10.57, 9.06, 7.43], [4.18, 10.39, 5.02], [5.74, 0.39, 10.52], [8.68, 7.9, 6.78], [2.89, 8.16, 9.42], [3.48, 3.86, 3.89], [8.21, 0.96, 11.11], [9.99, 4.82, 7.09], [9.35, 1.04, 2.18], [5.54, 7.0, 0.97], [6.15, 2.32, 8.77], [7.06, 5.34, 1.76], [0.76, 6.59, 9.03], [3.08, 0.61, 0.41], [3.75, 9.33, 0.04], [5.54, 5.28, 4.52], [5.02, 4.67, 8.91], [7.31, 2.67, 1.75], [0.68, 3.96, 11.15], [7.44, 1.09, 4.74], [10.03, 5.52, 10.52], [7.08, 9.92, 0.76], [5.76, 9.38, 3.02], [5.45, 6.3, 6.92], [2.22, 4.0, 1.66], [4.19, 4.06, 6.45]], "Si": [[10.4, 3.95, 10.7], [2.92, 10.35, 0.98], [8.5, 4.27, 7.05], [6.46, 3.94, 1.19], [7.15, 9.23, 2.24], [10.67, 6.87, 9.91], [5.26, 1.03, 9.11], [0.34, 0.14, 9.17], [4.38, 5.25, 7.55], [3.62, 4.38, 2.35], [9.63, 10.72, 2.53], [8.61, 1.96, 1.08], [6.42, 6.07, 5.63], [8.52, 1.25, 5.94], [7.2, 10.97, 10.8], [11.19, 9.46, 0.23], [2.71, 1.54, 10.4], [6.39, 3.86, 9.24], [0.83, 9.51, 7.06], [2.1, 7.2, 8.36], [4.73, 3.92, 4.93], [0.13, 0.29, 4.8], [7.1, 10.52, 7.87], [4.72, 10.53, 3.53]]}}, "density": {"method": "The volume that VASP's r²SCAN+rVV10 gave after the learned potential's quench.", "known_error": "It was 4% from the measured density (root mean square) in 45 oxide glasses and dense films.", "g_per_cm3": 2.1}, "thermal_conductivity": {"method": "Calculated by the harmonic theory of Allen and Feldman, in r²SCAN+rVV10 without spin, by our plane-wave PAW DFT code. That relaxed the cell's atoms again at its volume, to 0.003 eV/Å, and found its force constants by perturbation theory, at 500 eV and Γ. They were interpolated to 4×4×4 wavevectors, with the long-ranged forces of the Born charges. A mode's diffusivity sums its couplings to the others by the heat flux, and we gave that sum's delta function a Gaussian's standard deviation of 1.6 meV, which is four spacings of the lower half of the modes. The modes have Bose–Einstein statistics, and the structure is frozen at every temperature. Anharmonicity, the long free paths of sound waves, any electrons' heat and a film's interfaces are left out.", "known_error": "It usually reads low, and it failed its check on films. For about 55 bulk oxide glasses at room temperature, it gave a median 0.8 of the measured value, and 0.65 to 1.1 for eight in ten. About a quarter of those were measured as diffusivities, which we multiplied by our own heat capacities. For 19 oxide and nitride films the median was 0.8 too, but that range was 0.5 to 1.6, and it predicted the changes between one laboratory's films no better than assuming none. In–Zn and In–Ga–Zn oxides read 0.45 to 0.75, and no oxide of Hf or Zr could be checked. Other temperatures are nearly unchecked, and the cold values can be much lower still, as Si₃N₄'s was at 100 K.", "at_300_k_w_per_m_k": 0.761, "along_x_y_and_z_at_300_k_w_per_m_k": [0.711, 0.859, 0.712], "by_temperature_w_per_m_k": {"100 K": 0.39, "150 K": 0.53, "200 K": 0.63, "250 K": 0.704, "300 K": 0.761, "400 K": 0.841, "500 K": 0.892, "600 K": 0.927}}, "dielectric_response": {"method": "Perturbation theory in r²SCAN+rVV10 by our DFT code, on a shifted 2×2×2 mesh, with the ions' part from the harmonic modes at Γ. One soft mode can dominate that part in a cell.", "known_error": "These weren't themselves checked against measurements. In 356 oxide cells both constants were a median 2% above those of a method in VASP, whose static constant erred by about 25% against measured oxides. That one was 1.6 to 1.8 times too high for five of nine films with much La or Zr, and only 0.4 to 0.6 of the four highest measured constants, those of Nb₂O₅, SrTa₂O₆, LaLuO₃ and a bismuth borate.", "electronic_dielectric_constant": 2.13, "static_dielectric_constant": 3.87, "mean_born_charges_e": {"B": 2.19, "Li": 1.04, "O": -1.58, "Si": 3.21}}, "run_times": ["r²SCAN+rVV10 relaxation, perturbation theory with a field and Allen–Feldman sums in our DFT code (99 atoms): 386 s on 16 vCPUs (AMD EPYC)."]}